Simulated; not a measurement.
{"material": "amorphous SiO₂/largely crystalline HfO₂ with an oxide layer of 50% Lu and 50% Pa", "family": "dipole layers between amorphous silica and largely crystalline hafnia", "design": {"dopant": "Lu", "codopant": "Pa", "share": 50}, "added_cations_1e14_per_cm2": {"Lu": 3.63, "Pa": 3.63}, "method": "Learned potentials made this structure. NEP89 quenched the two films, and PET-MAD relaxed them, and then, with every mass set to 25 u, melted the middle of the stack at 5000 K, held it at 3200 K for 4.5 ps, cooled it to 1400 K in 9 ps and then to 100 K, and relaxed it. r²SCAN at 500 eV (PAW, Γ point, dipole correction) then relaxed it for up to 12 steps, towards 0.12 eV/Å. Atoms tagged 0 stayed where the potentials put them, and those tagged 2 moved as one body. The undoped stacks' and crystalline oxides' values were calculated beforehand in the DFT code, with the same PAW files. A threshold shift is the vacuum step of a blank, which is the same stack with a layer of HfO₂, less this stack's.", "check_against_measurements": "This method missed its check: for six elements, differences between mean shifts were 0.32 V off, where 0.25 was allowed and predicting no change gives 0.44. That supports a large change's direction, and not its size. The other quantities are unchecked. No measured shift was compared for Lu. No measured shift was compared for Pa.", "limits": "There is no silicon channel, gate metal or fixed charge, and the layer was put at the interface by hand. The potentials have no explicit long-range electrostatics. PET-MAD's energies favour large dipoles more than r²SCAN's do, so it probably exaggerates differences between layers. The slab's free faces can set its gap. The melt's height is fixed by an assumed volume for each oxide, which the added thickness mostly repeats.", "note": "This is one small glass. Its step scatters from glass to glass by 0.6 to 1.2 V, depending on the layer, so only the mean of many is a prediction. A state's shares are as the DFT code divides it among the atoms, and another division would give other shares.", "zero_of_the_shifts": "The blank only adds HfO₂ to HfO₂, which should shift nothing, yet its vacuum step lies 0.26 ± 0.05 V from that of the stack with no layer, for an unknown cause. So the zero of these shifts is unsure by about that much, and those from the blank were mostly more negative than the measured ones.", "threshold_shift_of_all_cells_V": {"mean": 0.011, "standard_error": 0.061, "cells": 128, "mean_from_the_stack_with_no_layer": 0.276}, "r2SCAN": {"vacuum_step_hafnia_less_silica_eV": -1.445, "slab_gap_eV": 3.18, "highest_filled_state_shares": {"O": 0.91, "Si": 0.0, "Hf": 0.06, "Pa": 0.03, "Lu": 0.0}, "lowest_empty_state_shares": {"O": 0.1, "Si": 0.0, "Hf": 0.01, "Pa": 0.9, "Lu": 0.0}, "threshold_shift_V": 0.671, "largest_force_left_eV_per_angstrom": 0.339, "dopants": {"Lu": {"effective_coordination_number": 5.16, "oxygen_bond_angstrom": 2.221, "share_of_its_oxygens_on_Si": 0.32, "share_of_its_oxygens_on_Hf": 0.64}, "Pa": {"effective_coordination_number": 4.82, "oxygen_bond_angstrom": 2.152, "share_of_its_oxygens_on_Si": 0.22, "share_of_its_oxygens_on_Hf": 0.7}}, "Si_O_Si_bridges": 41, "oxygens_on_one_Si": 14, "O_O_bonds": 0}, "structure_from_the_learned_potentials": {"cell_angstrom": [10.5, 10.5, 30.0], "elements": "O O O O O O Si O O O O Si O Si O O O O O O Si Si O O O Si O O Si Si O O Si O O O Si Si O O O Si O Si O Si O O O O O Si Si Si O O Si Si O Si O Si O Si O O O Si O O O Si O O O Hf O O O Hf Hf Hf O O O Hf Hf O O O O O O O O O O O Hf O O Hf O Hf O Hf O O Hf Hf O O Hf O O Hf Hf Hf O O O O O Hf Hf Hf O O O O O O Hf O O O Hf Hf O O Hf Hf O O O Pa O O O O Lu Lu Pa Lu O O O Pa O O O O O O Pa O O Lu", "tags": "100011010110110101000100011010111101001101001011100110001101101100100010121122221211212212122221111112212112212121122112222121111212211211122212111111111111111111111111", "positions_angstrom": [[9.434, 0.149, 11.629], [0.661, 9.747, 8.443], [6.392, 0.08, 6.179], [7.056, 6.276, 8.068], [6.893, 9.595, 11.313], [6.659, 4.342, 9.961], [3.548, 4.322, 8.69], [6.035, 5.387, 15.079], [1.014, 5.761, 5.821], [1.653, 9.343, 10.962], [5.844, 7.412, 10.216], [2.032, 4.522, 6.119], [5.275, 5.41, 11.845], [6.985, 8.617, 10.008], [0.21, 8.219, 6.325], [8.728, 1.827, 9.637], [8.786, 9.761, 7.168], [0.812, 3.402, 15.984], [6.623, 9.384, 8.593], [3.448, 2.837, 9.338], [7.683, 5.137, 8.999], [4.628, 6.454, 10.755], [4.848, 4.446, 7.721], [6.923, 8.059, 6.243], [3.56, 4.6, 5.468], [9.799, 6.899, 9.647], [7.6, 4.322, 12.558], [0.083, 6.417, 8.232], [1.532, 10.354, 9.696], [8.781, 2.547, 8.193], [8.65, 8.14, 9.826], [5.876, 1.425, 15.381], [1.966, 6.638, 14.263], [3.37, 7.368, 11.254], [0.452, 0.403, 6.065], [3.536, 6.221, 14.244], [10.4, 6.648, 6.622], [6.131, 1.59, 6.746], [9.58, 3.932, 14.029], [3.975, 4.427, 16.264], [1.228, 3.154, 5.67], [8.671, 3.105, 12.963], [7.602, 1.926, 7.305], [0.953, 1.858, 6.632], [0.543, 7.069, 10.691], [5.069, 4.354, 6.114], [8.832, 5.668, 10.028], [3.794, 5.505, 9.731], [7.929, 1.856, 13.612], [2.431, 1.623, 7.241], [10.278, 2.245, 7.686], [9.808, 1.468, 10.799], [4.501, 5.81, 15.503], [3.51, 1.493, 8.433], [5.62, 2.829, 5.794], [5.017, 1.381, 7.899], [7.409, 10.43, 18.959], [6.257, 4.124, 11.54], [8.871, 6.285, 6.135], [0.699, 3.735, 14.385], [0.806, 1.209, 10.221], [7.275, 6.494, 6.477], [5.79, 2.639, 11.821], [1.821, 7.798, 11.43], [2.263, 4.556, 7.731], [8.531, 4.134, 8.061], [7.921, 7.233, 12.548], [10.399, 9.663, 6.998], [6.222, 5.468, 5.722], [3.064, 0.186, 9.242], [1.548, 7.632, 13.023], [7.186, 9.444, 7.058], [8.841, 0.562, 19.235], [3.947, 10.292, 24.52], [1.184, 5.247, 14.084], [9.529, 3.207, 20.44], [9.184, 2.646, 22.519], [7.444, 7.852, 24.475], [7.449, 10.295, 24.523], [5.695, 3.893, 24.103], [5.515, 2.439, 20.088], [7.446, 1.235, 22.998], [0.519, 10.099, 14.267], [7.462, 6.658, 20.903], [3.945, 2.599, 24.47], [7.89, 0.85, 15.669], [3.95, 6.48, 22.997], [9.197, 0.116, 22.709], [3.91, 0.583, 13.12], [3.944, 5.043, 24.528], [9.456, 10.405, 16.656], [2.19, 2.639, 22.517], [0.45, 5.039, 24.532], [9.192, 7.893, 22.517], [5.699, 0.116, 22.705], [5.297, 4.367, 20.152], [3.866, 1.601, 20.888], [6.358, 0.574, 19.997], [6.968, 5.163, 19.63], [1.29, 5.036, 17.875], [1.299, 9.618, 17.211], [5.699, 9.145, 24.095], [5.692, 2.643, 22.514], [2.126, 2.463, 20.385], [7.445, 5.044, 24.532], [2.507, 3.344, 17.267], [9.685, 2.756, 11.764], [0.44, 2.597, 24.473], [9.194, 3.894, 24.107], [4.713, 0.582, 16.841], [5.698, 5.364, 22.713], [3.632, 6.643, 20.824], [7.446, 6.483, 23.002], [5.07, 2.278, 18.024], [5.8, 6.706, 18.843], [2.2, 9.142, 24.095], [0.45, 6.477, 23.0], [2.047, 8.495, 20.551], [3.12, 1.75, 16.103], [2.206, 7.888, 22.51], [7.439, 2.601, 24.475], [3.954, 7.85, 24.468], [9.198, 5.367, 22.72], [2.052, 5.591, 19.68], [3.946, 1.23, 22.995], [3.03, 8.407, 17.02], [0.704, 6.827, 20.782], [7.448, 8.86, 19.39], [4.367, 9.501, 18.101], [0.455, 7.848, 24.467], [2.433, 7.522, 18.805], [2.198, 5.361, 22.71], [9.197, 9.146, 24.1], [3.83, 9.374, 20.768], [3.052, 3.851, 19.203], [0.448, 10.288, 24.526], [0.178, 0.423, 18.448], [10.27, 8.49, 16.312], [8.164, 2.721, 16.23], [2.195, 0.113, 22.706], [0.446, 1.229, 23.0], [2.196, 3.893, 24.103], [7.522, 3.136, 20.302], [5.699, 7.892, 22.51], [9.698, 7.613, 17.92], [8.788, 9.01, 12.821], [6.847, 0.148, 17.396], [1.565, 7.455, 15.625], [9.961, 2.71, 18.506], [0.479, 9.482, 19.871], [9.261, 7.667, 19.996], [7.99, 5.972, 14.232], [5.293, 8.17, 20.013], [6.022, 0.799, 12.814], [9.241, 5.744, 15.926], [0.367, 1.554, 20.834], [0.906, 4.132, 20.617], [2.267, 0.554, 14.272], [9.156, 5.092, 19.55], [1.428, 2.543, 13.623], [3.654, 9.76, 15.584], [7.392, 9.991, 14.111], [9.139, 7.948, 14.695], [4.359, 7.034, 16.511], [9.541, 4.437, 17.348], [7.271, 4.658, 17.714], [1.845, 1.666, 18.497], [6.106, 3.485, 16.435]]}, "structure_after_r2SCAN": {"cell_angstrom": [10.5, 10.5, 30.0], "elements": "O O O O O O Si O O O O Si O Si O O O O O O Si Si O O O Si O O Si Si O O Si O O O Si Si O O O Si O Si O Si O O O O O Si Si Si O O Si Si O Si O Si O Si O O O Si O O O Si O O O Hf O O O Hf Hf Hf O O O Hf Hf O O O O O O O O O O O Hf O O Hf O Hf O Hf O O Hf Hf O O Hf O O Hf Hf Hf O O O O O Hf Hf Hf O O O O O O Hf O O O Hf Hf O O Hf Hf O O O Pa O O O O Lu Lu Pa Lu O O O Pa O O O O O O Pa O O Lu", "tags": "100011010110110101000100011010111101001101001011100110001101101100100010121122221211212212122221111112212112212121122112222121111212211211122212111111111111111111111111", "positions_angstrom": [[9.497, 0.249, 11.626], [0.661, 9.747, 8.443], [6.392, 0.08, 6.179], [7.056, 6.276, 8.068], [7.041, 9.473, 11.297], [6.627, 4.376, 9.972], [3.548, 4.322, 8.69], [5.96, 5.664, 14.994], [1.014, 5.761, 5.821], [1.59, 9.406, 10.937], [5.835, 7.435, 10.156], [2.032, 4.522, 6.119], [5.264, 5.577, 11.859], [7.047, 8.566, 9.952], [0.21, 8.219, 6.325], [8.706, 1.848, 9.638], [8.786, 9.761, 7.168], [0.697, 3.619, 15.998], [6.623, 9.384, 8.593], [3.448, 2.837, 9.338], [7.683, 5.137, 8.999], [4.591, 6.535, 10.711], [4.848, 4.446, 7.721], [6.923, 8.059, 6.243], [3.56, 4.6, 5.468], [9.797, 6.881, 9.631], [7.572, 4.468, 12.518], [0.083, 6.417, 8.232], [1.512, 10.405, 9.676], [8.781, 2.547, 8.193], [8.657, 8.098, 9.656], [5.701, 1.795, 15.295], [1.925, 6.824, 14.21], [3.335, 7.462, 11.18], [0.452, 0.403, 6.065], [3.521, 6.543, 14.137], [10.4, 6.648, 6.622], [6.131, 1.59, 6.746], [9.564, 4.185, 13.939], [3.868, 4.721, 16.154], [1.228, 3.154, 5.67], [8.681, 3.292, 12.897], [7.602, 1.926, 7.305], [0.953, 1.858, 6.632], [0.565, 7.073, 10.628], [5.069, 4.354, 6.114], [8.834, 5.652, 10.034], [3.788, 5.509, 9.736], [7.98, 2.044, 13.607], [2.431, 1.623, 7.241], [10.278, 2.245, 7.686], [9.822, 1.561, 10.779], [4.434, 6.105, 15.41], [3.51, 1.493, 8.433], [5.62, 2.829, 5.794], [5.017, 1.381, 7.899], [7.23, 10.856, 18.922], [6.209, 4.278, 11.554], [8.871, 6.285, 6.135], [0.636, 3.918, 14.394], [0.806, 1.296, 10.153], [7.275, 6.494, 6.477], [5.619, 2.864, 11.956], [1.775, 7.864, 11.366], [2.263, 4.556, 7.731], [8.531, 4.134, 8.061], [8.411, 7.352, 12.499], [10.399, 9.663, 6.998], [6.222, 5.468, 5.722], [3.064, 0.186, 9.242], [1.465, 7.735, 12.952], [7.186, 9.444, 7.058], [8.679, 0.962, 19.147], [3.69, 10.646, 24.421], [1.299, 5.347, 14.079], [9.298, 3.519, 20.333], [8.927, 2.999, 22.419], [7.187, 8.206, 24.375], [7.193, 10.648, 24.423], [5.438, 4.247, 24.003], [5.259, 2.86, 20.025], [7.189, 1.588, 22.898], [0.194, 10.054, 14.26], [7.226, 7.031, 20.782], [3.688, 2.953, 24.37], [7.783, 1.172, 15.613], [3.693, 6.833, 22.897], [8.94, 0.469, 22.609], [3.539, 0.78, 13.191], [3.687, 5.396, 24.429], [9.328, 10.759, 16.577], [1.933, 2.993, 22.418], [0.193, 5.393, 24.433], [8.935, 8.247, 22.418], [5.442, 0.47, 22.606], [5.132, 4.789, 20.048], [3.638, 1.95, 20.811], [6.175, 1.016, 19.944], [6.799, 5.545, 19.463], [1.188, 5.298, 17.81], [1.197, 9.966, 16.994], [5.442, 9.498, 23.995], [5.436, 2.996, 22.415], [1.884, 2.776, 20.313], [7.188, 5.398, 24.433], [2.443, 3.626, 17.242], [9.68, 2.892, 11.701], [0.183, 2.951, 24.374], [8.937, 4.248, 24.008], [4.573, 0.874, 16.83], [5.441, 5.717, 22.613], [3.408, 7.009, 20.731], [7.19, 6.836, 22.903], [4.803, 2.659, 17.925], [5.587, 7.099, 18.753], [1.944, 9.495, 23.996], [0.194, 6.83, 22.901], [1.857, 8.803, 20.44], [2.946, 1.973, 16.068], [1.949, 8.242, 22.411], [7.182, 2.954, 24.376], [3.697, 8.204, 24.369], [8.941, 5.721, 22.621], [1.858, 5.889, 19.626], [3.69, 1.584, 22.896], [2.919, 8.652, 16.968], [0.481, 7.153, 20.682], [7.267, 9.287, 19.345], [4.254, 9.775, 18.053], [0.198, 8.201, 24.368], [2.215, 7.821, 18.693], [1.941, 5.715, 22.611], [8.941, 9.499, 24.001], [3.606, 9.706, 20.63], [2.909, 4.151, 19.205], [0.191, 10.642, 24.426], [0.006, 0.742, 18.323], [10.126, 8.761, 16.142], [8.038, 3.07, 16.14], [1.938, 0.467, 22.607], [0.189, 1.583, 22.9], [1.939, 4.246, 24.003], [7.293, 3.512, 20.17], [5.442, 8.245, 22.411], [9.554, 8.018, 17.831], [8.625, 9.316, 12.925], [6.68, 0.574, 17.354], [1.48, 7.68, 15.543], [9.806, 3.032, 18.42], [0.291, 9.802, 19.736], [9.075, 8.041, 19.88], [8.004, 6.207, 14.195], [5.162, 8.521, 19.998], [5.634, 1.181, 13.162], [9.412, 6.026, 15.777], [0.127, 1.876, 20.757], [0.683, 4.449, 20.528], [1.991, 0.683, 14.456], [8.981, 5.403, 19.409], [1.228, 2.599, 13.706], [3.572, 10.037, 15.562], [7.106, 10.314, 14.125], [8.628, 8.272, 14.869], [4.258, 7.313, 16.432], [9.428, 4.729, 17.254], [7.161, 5.068, 17.548], [1.672, 1.971, 18.425], [5.985, 3.822, 16.353]]}, "run_times": ["melt and quench of 2 cells with the learned potential PET-MAD, 64 runs (168 atoms): 2,762 to 5,632 s each on 4 vCPUs (AMD EPYC, Intel Xeon).", "r²SCAN relaxation, 128 runs (168 atoms): 359 to 2,607 s each on 16 vCPUs (AMD EPYC, Intel Xeon).", "HSE06 single point, 4 runs (168 atoms): 468 to 1,078 s each on 16 vCPUs (AMD EPYC, Intel Xeon)."]}